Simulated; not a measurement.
{"series": "Liners between two crystals of Mo-terminated Mo3Si(001)", "what_changes": "the liner, which is one sheet, a film of about 1 nm, or a few such films", "about": "These values are gathered from the members' own records, and the series may have further members that aren't given here. A pair of members is compared in the methods that have both. The methods disagree on it if two put it in opposite orders, each by more than any stated margin, and it's otherwise too close to tell if one is within that margin. Signs are counted likewise. A percentage is null where the mean size is within the margin. Agreement between methods doesn't show that they're right.", "quantities": [{"quantity": "the specific resistance at 300 K, in fΩ m²", "methods_and_checks": ["Landauer transmission at zero bias between perfect leads, by plane-wave DFT, with every method on one structure. The value is 1/G − (1/G₁ + 1/G₂)/2, where G₁ and G₂ are the ballistic conductances of the two leads alone. This method missed its lab check. On sharp joins of 27 pairs of elemental metals, the main method differed from the resistances measured in cold, mostly sputtered multilayers by a factor of 1.8 on average, with 16 too high, and several off by over threefold. A magnet counted by a quarter of the sum of its two spins' resistances. Without the 4 pairs that mix most in those samples the mean factor was 1.6. Where two pairs' measurements differ by over 75%, it ordered them rightly 83% of the time. Through a layer of h-BN it was many orders of magnitude under the one measurement, whose transferred sheet may not have been in clean contact. We found no usable measurement for a conducting liner, a residue or a compound's join."], "members": [{"member": "4 atomic planes of Ru(0001)", "note": "4:15:4 cells of Mo3Si:Ru:Mo3Si, with their closest rows 14° apart and strains of up to 1.4%. The given form has 8 atoms added to each lead's perfect face. That takes diffusion, so a real interface needn't reach it. The lower Mo3Si is Mo-terminated as cut and when bare, but here its first layer is 10 Mo + 2 Si. The upper Mo3Si is Mo-terminated as cut and when bare, but here its first layer is 10 Mo + 2 Si. In r²SCAN, PBEsol and LAK: a crystal's potential in the slab strays from its bulk's by over 0.15 eV somewhere, so the slab may be too short. Other forms, in r²SCAN: 2.27 (0.02 J/m² higher).", "r²SCAN": 2.19, "PBEsol": 2.17, "LAK": 2.21}, {"member": "7 atomic planes of N-terminated TiN(111)", "note": "3:10:3 cells of Mo3Si:TiN:Mo3Si, with their closest rows of metal or Si atoms 0° apart and strains of up to 3.9%. The given form has 8 atoms added to each lead's perfect face. That takes diffusion, so a real interface needn't reach it. The lower Mo3Si is Mo-terminated as cut and when bare, but here its first layer is 7 Mo + 1 Si. The upper Mo3Si is Mo-terminated as cut and when bare, but here its first layer is 7 Mo + 1 Si.", "r²SCAN": 3.37, "PBEsol": 3.2, "LAK": 3.51}], "agreement": {"margin": 0.02, "all methods": {"on_each_member's_sign": {"agree": 2, "disagree": 0}, "on_each_pair's_order": {"agree": 1, "disagree": 0}}, "PBEsol against r²SCAN": {"on_each_member's_sign": {"agree": 2, "disagree": 0}, "on_each_pair's_order": {"agree": 1, "disagree": 0}, "mean_difference": -0.095, "mean_absolute_difference_as_percent_of_the_mean_size": 3.4, "mean_absolute_difference_in_changes_between_members_as_percent_of_their_mean_size": 12.7}, "LAK against r²SCAN": {"on_each_member's_sign": {"agree": 2, "disagree": 0}, "on_each_pair's_order": {"agree": 1, "disagree": 0}, "mean_difference": 0.08, "mean_absolute_difference_as_percent_of_the_mean_size": 2.9, "mean_absolute_difference_in_changes_between_members_as_percent_of_their_mean_size": 10.2}}}, {"quantity": "the work of adhesion (the least, where several interfaces were parted), in J/m²", "methods_and_checks": ["Plane-wave DFT, at 0 K, with the other methods as single points. Works of adhesion missed our lab check, on 12 similar pairs, nearly all with Cu. Clean cells at 0 K differed from the measurements, most of which were made hot, by 99% of their size on average (10 too high)."], "members": [{"member": "4 atomic planes of Ru(0001)", "note": "4:15:4 cells of Mo3Si:Ru:Mo3Si, with their closest rows 14° apart and strains of up to 1.4%. The given form has 8 atoms added to each lead's perfect face. That takes diffusion, so a real interface needn't reach it. The lower Mo3Si is Mo-terminated as cut and when bare, but here its first layer is 10 Mo + 2 Si. The upper Mo3Si is Mo-terminated as cut and when bare, but here its first layer is 10 Mo + 2 Si.", "r²SCAN": 3.96, "PBEsol": 4.24, "RPBE": 3.36}, {"member": "7 atomic planes of N-terminated TiN(111)", "note": "3:10:3 cells of Mo3Si:TiN:Mo3Si, with their closest rows of metal or Si atoms 0° apart and strains of up to 3.9%. The given form has 8 atoms added to each lead's perfect face. That takes diffusion, so a real interface needn't reach it. The lower Mo3Si is Mo-terminated as cut and when bare, but here its first layer is 7 Mo + 1 Si. The upper Mo3Si is Mo-terminated as cut and when bare, but here its first layer is 7 Mo + 1 Si.", "r²SCAN": 4.12, "PBEsol": 4.95, "RPBE": 3.4}], "agreement": {"margin": 0.05, "all methods": {"on_each_member's_sign": {"agree": 2, "disagree": 0}, "on_each_pair's_order": {"agree": 0, "disagree": 0, "too_close_to_tell": 1}}, "PBEsol against r²SCAN": {"on_each_member's_sign": {"agree": 2, "disagree": 0}, "on_each_pair's_order": {"agree": 1, "disagree": 0}, "mean_difference": 0.555, "mean_absolute_difference_as_percent_of_the_mean_size": 13.7, "mean_absolute_difference_in_changes_between_members_as_percent_of_their_mean_size": 343.7}, "RPBE against r²SCAN": {"on_each_member's_sign": {"agree": 2, "disagree": 0}, "on_each_pair's_order": {"agree": 0, "disagree": 0, "too_close_to_tell": 1}, "mean_difference": -0.66, "mean_absolute_difference_as_percent_of_the_mean_size": 16.3, "mean_absolute_difference_in_changes_between_members_as_percent_of_their_mean_size": 75.0}}}]}